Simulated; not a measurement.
{"formula": "NbCo4Zn", "space_group": "F-43m", "property": "electric field gradients and quadrupole couplings", "method": {"name": "r²SCAN", "program": "dft", "known_error": "In our tests on 74 crystals, none a known magnet or with a U, 83 quadrupole couplings lay typically 10% from the measured ones, but small ones can be far off, and in four salts with nearly degenerate d orbitals Fe's Mössbauer splittings were mostly 1.6 to 3 times too large."}, "notes": ["The gradients are for atoms at rest. Vzz is the tensor's principal value of largest size. A coupling is the size of eQVzz/h, for the isotope's tabulated quadrupole moment Q (Stone, IAEA, INDC(NDS)-0833, 2021).", "The gradients are those of the magnetic state, whose order, uneven filling of the orbitals or slight distortion can give a site a gradient or an asymmetry that the structure's symmetry forbids. Where it makes a site's atoms differ, the largest is given. An NQR line leaves out the hyperfine field of that order, which would split it.", "The remaining notes are on the crystal's structure and ground state.", "r²SCAN puts the magnetic metals Cr, Fe and Co too low in energy beside many of their compounds, so one that has been made can seem unstable, most of all where that element is among its competing phases.", "r²SCAN can give a metal moments that are too large, or that the real one lacks, and can choose the wrong order."], "structure": {"cell": {"a": 6.67}, "sites": [["Nb", "4a", 0, 0, 0], ["Co", "16e", 0.6252, 0.6252, 0.6252], ["Zn", "4c", 0.25, 0.25, 0.25]], "relaxed_in": "r²SCAN", "starting_structure": "a calculated one from the Alexandria database"}, "values": {"sites": {"Nb": {"Vzz_1e21_V_per_m2": 0.0}, "Co": {"Vzz_1e21_V_per_m2": -4.91, "asymmetry": 0.0, "Vzz_axis": "along ⟨111⟩", "isotope": "59Co", "quadrupole_coupling_size_MHz": 49.9, "highest_NQR_line_MHz": 10.7}, "Zn": {"Vzz_1e21_V_per_m2": 0.0}}}, "ground_state": {"method": "r²SCAN", "program": "dft", "energy_above_hull_meV_per_atom": 94, "magnetic_order": "ferrimagnetic"}, "notes_on_the_results": {"notes": ["Among the atoms of Co, Vzz lies along 4 different directions.", "By Löwdin's projections, Co's d orbitals hold 7.82 electrons, and dxy + dx²−y² − (dxz + dyz)/2 − dz² is +0.03, with z along the axis of Vzz. These counts move charge from anions to cations, so they compare only between sites with like neighbours, and to about 0.03 electron. A positive imbalance makes Vzz more positive, but uneven p orbitals, which aren't counted, often outweigh it."]}, "run_times": {"this_property": ["r²SCAN single point with electric field gradients, 2 runs (6 atoms, spin-polarised): 82 s (14×14×14 k-mesh) and 2.3 min (17×17×17 k-mesh) on 4 vCPUs (AMD EPYC).", "r²SCAN single point (6 atoms, 12×12×12 k-mesh, spin-polarised): 73 s on 4 vCPUs (AMD EPYC).", "Together these used 19 vCPU-minutes."]}}